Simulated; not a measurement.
{"formula": "Ni2PdSi2", "space_group": "C2/m", "property": "plasma frequency and Fermi velocity", "method": {"name": "r²SCAN", "program": "The DFT code and BoltzTraP2 26.3.1", "known_error": "In our tests on 28 metals, its plasma frequencies missed the measured ones by 13% in the median and were mostly too high, most of all in the magnets Fe and FeSn, at 1.7 and 2.6 times the measured."}, "notes": ["BoltzTraP2 interpolated the bands from 3554 irreducible k-points. The sums over the Fermi surface are at 300 K, without spin–orbit coupling. The plasma frequency is Drude's, unscreened. All electrons are taken to have one mean free path λ, which isn't calculated. Correlations that make electrons heavier are left out."], "structure": {"cell": {"a": 12.19, "b": 2.86, "c": 8.39, "beta": 123.6}, "sites": [["Ni", "4i", 0.0315, 0, 0.1837], ["Ni", "4i", 0.2515, 0, 0.6216], ["Pd", "4i", 0.3403, 0, 0.1952], ["Si", "4i", 0.3732, 0, 0.9385], ["Si", "4i", 0.4195, 0, 0.5532]], "relaxed_in": "r²SCAN", "starting_structure": "a calculated one from the Alexandria database"}, "values": {"plasma_frequency_eV": 3.58, "rms_fermi_velocity_1e5_m_per_s": 4.66, "resistivity_times_mean_free_path_1e-16_ohm_m2": 18.9, "lowest_plasma_frequency_eV": 2.95, "highest_plasma_frequency_eV": 4.0, "resistivity_times_mean_free_path_along_best_axis_1e-16_ohm_m2": 16.2, "resistivity_times_mean_free_path_along_worst_axis_1e-16_ohm_m2": 26.4}, "ground_state": {"method": "r²SCAN", "program": "dft", "energy_above_hull_meV_per_atom": 97, "magnetic_order": "none"}, "notes_on_the_results": {"notes": ["The plasma frequency is 4.00 eV at 7° from the normal to the ab plane, 3.70 along b and 2.95 at 7° from a, with a root mean square of 3.58. On their own k-mesh, these sums have 0.28 states per eV and atom at the Fermi level.", "The resistivity times λ is 16.2 × 10⁻¹⁶ Ω m² at 7° from the normal to the ab plane, 16.8 along b and 26.4 at 7° from a, with a harmonic mean of 18.9."]}, "run_times": {"this_property": ["r²SCAN single point with band energies, 9 runs (10 atoms, 400 k-points): from 13 s (bands at 198 k-points) to 37 s (bands at 1,224 k-points) on 16 vCPUs (Intel Xeon), summing to 3.7 min.", "BoltzTraP2, band interpolation and Boltzmann transport, 3 runs (10 atoms, 5 bands): from 5 s (198 irreducible k-points) to 8 s (457 irreducible k-points) on 4 vCPUs, summing to 20 s.", "BoltzTraP2, band interpolation and Boltzmann transport (10 atoms, 5 bands, 3,554 irreducible k-points): 25 s on 32 vCPUs (AMD EPYC).", "Together these used 74 vCPU-minutes."]}}